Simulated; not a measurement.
{"formula": "Sc2Ni2Al", "space_group": "Immm", "property": "relaxed structure and formation energy", "method": {"name": "r²SCAN", "program": "dft", "known_error": "On alloys and other crystals with few anions or none in our tests, it missed measured formation enthalpies by 0.05 eV per atom and volumes by 1.5% on average. Its competing phases and elements may have used one too. Put on one zero, their energies agreed within 0.13 meV per atom in nine of ten, but about one magnetic run in fifty ended in another state."}, "notes": ["A learned potential took the relaxation's first steps, and DFT finished it. No distortion of lower symmetry was looked for, except any that an order of spins or orbitals brings, so the crystal may be unstable against one.", "The hull is built from a list of measured and predicted phases of these elements, in the same method. Most of those were relaxed by a learned potential and then loosely by DFT, which in a few left the potential's cell as it was.", "In our tests the cohesive energies of 22 transition metals missed by 0.4 eV per atom on average, and a compound carries its elements' errors in proportion.", "The states at the Fermi level are averaged over about 0.1 eV.", "The formation energy is relative to hcp Sc (ferromagnetic in r²SCAN, unlike the real metal; the moments lower that metal by about 40 meV per Sc atom), ferromagnetic fcc Ni and fcc Al."], "values": {"formation_energy_eV_per_atom": -0.59, "energy_above_hull_meV_per_atom": 0, "cohesive_energy_eV_per_atom": 4.78, "band_gap_eV": 0.0, "states_at_fermi_level_per_eV_per_atom": 0.6, "unenhanced_sommerfeld_coefficient_mJ_per_K2_per_mol_of_atoms": 1.42, "density_g_per_cm3": 4.87, "volume_Å3_per_atom": 15.99, "magnetic_order": "none", "dimensions_of_bonding": 3, "is_polar": false, "nearest_neighbours_Å": {"Ni–Ni": 2.38, "Ni–Al": 2.47, "Sc–Ni": 2.64}, "neighbours": {"Sc": "6 Ni (2 at 2.64 and 4 at 2.83 Å), 4 Al (2 at 3.00 and 2 at 3.04 Å) and 5 Sc (1 at 3.09 and 4 at 3.36 Å)", "Ni": "2 Ni at 2.38 and 2.77 Å, 2 Al at 2.47 Å and 6 Sc (2 at 2.64 and 4 at 2.83 Å)", "Al": "4 Ni at 2.47 Å and 8 Sc (4 at 3.00 and 4 at 3.04 Å) [distorted icosahedron]"}, "lowest_mixture_of_other_formulas": [{"formula": "ScNiAl", "space_group": "Pnma", "share_of_atoms": 0.6, "formation_energy_eV_per_atom": -0.648, "structure_is_from": "our own calculations"}, {"formula": "ScNi", "space_group": "Pm-3m", "share_of_atoms": 0.4, "formation_energy_eV_per_atom": -0.466, "structure_is_from": "the Materials Project"}], "energy_above_that_mixture_meV_per_atom": -15}, "structure": {"cell": {"a": 4.1, "b": 5.144, "c": 7.582}, "sites": [["Sc", "4i", 0, 0, 0.2963], ["Ni", "4g", 0, 0.269, 0], ["Al", "2b", 0, 0.5, 0.5]], "relaxed_in": "r²SCAN", "before_relaxation": {"source": "a calculated one from the Open Quantum Materials Database", "space_group": "Immm", "cell": {"a": 4.1, "b": 5.167, "c": 7.626}, "sites": [["Sc", "4i", 0, 0, 0.2971], ["Ni", "4g", 0, 0.2682, 0], ["Al", "2b", 0, 0.5, 0.5]]}}, "notes_on_the_results": {"notes": ["Learned potentials relaxed some other structures of this formula and put them higher, and DFT didn't calculate them. The nearest is in space group P4/mbm, and is estimated to lie about 65 meV per atom higher.", "The relaxed crystal is itself among the listed phases, one built by analogy with a form of Lu₂Ni₂Al.", "No lower state came from starting with parallel or opposed spins."]}, "run_times": {"relaxation_and_ground_state": ["The learned potential PET-OMat, first guess at the structure, which DFT may not use (5 atoms): 8 s on 4 vCPUs (AMD EPYC).", "r²SCAN single point, 10 runs: from 7 s (5 atoms, 540 k-points, light settings) to 23 s (10 atoms, 270 k-points, spin-polarised, light settings) on 4 vCPUs (AMD EPYC), summing to 2.4 min.", "r²SCAN single point, 2 runs (10 atoms, 288 k-points, spin-polarised, light settings): 13 s each on 16 vCPUs (AMD EPYC).", "r²SCAN relaxation (5 atoms, 576 k-points, 6 steps): 15 s on 4 vCPUs (AMD EPYC).", "r²SCAN relaxation (5 atoms, 1,152 k-points, 4 steps): 11 s on 16 vCPUs (AMD EPYC).", "r²SCAN single point with band energies (5 atoms, 576 k-points, bands at 463 k-points): 23 s on 4 vCPUs (AMD EPYC).", "Together these used 22 vCPU-minutes."]}}